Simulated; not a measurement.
{"subject": "Segregation of B as an interstitial to the coincidence interface of Al-terminated θ-CuAl2(001) with TiN(001)", "series": ["Guests as interstitials at the coincidence interface of Al-terminated θ-CuAl2(001) with TiN(001), in which the guest changes", "B as an interstitial at the interfaces of CuAl2 (θ phase), in which the other material or the faces that meet changes"], "method": "Plane-wave PAW r²SCAN, at a cutoff of 510 eV, with no spin–orbit coupling, zero-point energy or entropy. The periodic cell has 136 sites and one guest for every 0.72 nm² of the interface, 8.5 Å from its images. Its size is fixed, and its second interface, whose atoms are held, is 15.1 Å away across the CuAl2. The learned potential PET-MAD proposed forms at the interface from 53 starts. r²SCAN relaxed 5 of those forms, mostly the likeliest to be lowest. The perfect crystal, in a cell of 96 sites, was searched likewise. Throughout, the perfect crystal included, the guest is an added atom. It may prefer another sort of site, which isn't compared here. A guest beside a vacancy wasn't tried, and a large one may lie lower there. Nor was it tried on the sites of the TiN or inside that, where it may lie lower. Relaxations ran to 0.015 eV/Å, looser than the program's default, on 5 k-points with a Gaussian smearing of 0.25 eV. Each energy is a single point on 35 k-points, at a smearing of 0.15 eV, with a search for lower electronic states, extrapolated to no smearing. In those the program solves a few k-points and interpolates to the rest, which isn't its default, and the search's trials take a coarser mesh. The other cells' meshes are about as dense. The other methods are such single points on r²SCAN's lowest structures, scaled to their own volume of CuAl2: PBEsol (480 eV, lengths × 1.0011) and RPBE (480 eV, lengths × 1.0199). Neighbours are an element's atoms up to 1.25 times as far as its nearest. A Bader charge is left out where the program warned that the basins are ill-defined. A segregation energy is a form's energy less that of the guest's lowest form in the perfect crystal, so a negative one means that the interface binds it. Whether the guest would dissolve or precipitate isn't tested.", "known_errors": "In our tests on 6 cases at interfaces, twice the area moved the lowest segregation energy by 0.04 eV on average (8% of the mean size, and at most 0.11 eV), and the change in the work of separation by 0.07 eV on average (8% of the mean size, and at most 0.18 eV). Harder searches on other potentials found a form over 0.05 eV lower, in the bulk or at the interface, in none of 20 random cases, and on the faces in 4 of 20. None of those tests had a compound wire or SiO2. An added guest in a conducting compound has many forms. ", "lab_check": "Too few measurements could be compared to pass or fail our segregation energies at interfaces. Against the only one, a loosely measured enthalpy at Al's interface with Al₂O₃, r²SCAN bound the guest too weakly, by 57% of the measured size.", "clean_interface": {"method": "r²SCAN", "surface_cells_of_wire_and_partner": [1, 4], "angle_between_their_shortest_lattice_vectors_deg": 0.0, "wire_strain_percent": 0, "partner_principal_strains_percent": [0.3, 0.3], "wire_thickness_A": 15.1, "partner_thickness_A": 8.5, "wire_atoms_in_a_full_layer": 12, "wire_atoms_added_at_the_interface": 0, "wires_outer_layers": [{"atoms": 8, "spacing_from_the_partners_first_layer_A": 2.02}, {"atoms": 4, "spacing_from_the_partners_first_layer_A": 3.23}], "pairs_across_the_interface": {"Al-N": {"shortest_A": 1.96, "within_2.3_A": {"pairs_per_nm2": 11.1, "mean_A": 1.96}}, "Al-Ti": {"shortest_A": 2.92, "within_3.37_A": {"pairs_per_nm2": 44.4, "mean_A": 2.97}}, "Cu-N": {"shortest_A": 3.82}, "Cu-Ti": {"shortest_A": 3.28, "within_3.5_A": {"pairs_per_nm2": 5.6, "mean_A": 3.28}}}, "work_of_separation_J_m2": 1.68, "work_of_adhesion_against_a_perfect_face_J_m2": 1.68, "work_of_parting_one_layer_within_the_wire_J_m2": 2.53, "found_by": "learned potentials' searches over translations and the number of the wire's formula units, with the lowest forms relaxed in r²SCAN. The orientation and termination were chosen, and the interface was kept sharp."}, "in_the_perfect_crystal": [{"form": "interstitial", "r²SCAN": {"nearest_site_of_the_clean_cell_A": 1.43, "guest_to_neighbours_A": {"Al": [2.01, 2.11, 2.11, 2.31, 2.38], "Cu": [2.34, 2.34]}, "guest_Voronoi_volume_A3": 10.2, "largest_move_of_the_host_A": 0.59, "guest_Bader_charge_e": -2.77}}, {"form": "interstitial", "r²SCAN": {"nearest_site_of_the_clean_cell_A": 1.49, "guest_to_neighbours_A": {"Al": [2.07, 2.12, 2.12, 2.44, 2.44], "Cu": [2.44, 2.44, 2.45, 2.45]}, "guest_Voronoi_volume_A3": 9.8, "largest_move_of_the_host_A": 0.58, "guest_Bader_charge_e": -2.59, "above_the_lowest_eV": 0.23}}], "at_the_interface": [{"form": "interstitial, 1.7 Å from the plane", "such_places_per_nm2": 5.55, "r²SCAN": {"nearest_site_of_the_clean_cell_A": 2.17, "guest_to_neighbours_A": {"Al": [2.28, 2.28, 2.3, 2.3, 2.4, 2.41], "Ti": [2.7], "Cu": [3.09, 3.1, 3.11, 3.12]}, "guest_Voronoi_volume_A3": 12.0, "largest_move_of_the_host_A": 0.13, "guest_Bader_charge_e": -2.79, "segregation_energy_eV": -0.38}}, {"form": "near a site of Al, whose atom it has pushed into a hole, 0.5 Å from the plane", "such_places_per_nm2": 11.11, "r²SCAN": {"site_without_the_guest": {"neighbours": "1 N at a mean 1.96 Å and 2 Cu at a mean 2.44 Å", "Voronoi_volume_A3": 15.6}, "guest_off_that_site_A": 0.76, "guest_to_neighbours_A": {"N": [1.51]}, "guest_Voronoi_volume_A3": 11.0, "largest_move_of_the_host_but_for_the_pushed_atom_A": 0.58, "segregation_energy_eV": 0.48}}, {"form": "interstitial, 3.2 Å from the plane", "such_places_per_nm2": 11.11, "r²SCAN": {"nearest_site_of_the_clean_cell_A": 1.56, "guest_to_neighbours_A": {"Al": [2.08, 2.09, 2.19, 2.3], "Cu": [2.23, 2.33, 2.69]}, "guest_Voronoi_volume_A3": 10.9, "largest_move_of_the_host_A": 0.53, "segregation_energy_eV": 0.48}}, {"form": "near a site of Al, whose atom it has pushed into a hole, 0.5 Å from the plane", "such_places_per_nm2": 11.11, "r²SCAN": {"site_without_the_guest": {"neighbours": "1 N at a mean 1.96 Å and 2 Cu at a mean 2.44 Å", "Voronoi_volume_A3": 15.6}, "guest_off_that_site_A": 0.61, "guest_to_neighbours_A": {"N": [1.49]}, "guest_Voronoi_volume_A3": 12.1, "largest_move_of_the_host_but_for_the_pushed_atom_A": 0.44, "segregation_energy_eV": 1.07}}, {"form": "interstitial, 1.1 Å from the plane", "such_places_per_nm2": 5.55, "r²SCAN": {"nearest_site_of_the_clean_cell_A": 1.16, "guest_to_neighbours_A": {"Cu": [1.85], "Al": [2.1, 2.1, 2.11, 2.11], "Ti": [2.12]}, "guest_Voronoi_volume_A3": 8.8, "largest_move_of_the_host_A": 0.69, "guest_Bader_charge_e": -2.91, "segregation_energy_eV": 1.13}}], "lowest_form": {"segregation_energy_eV": {"r²SCAN": -0.38, "PBEsol": -0.35, "RPBE": -0.23}, "agreement": "The methods agree on the sign. In r²SCAN, PBEsol and RPBE the interface binds the guest. They span 0.15 eV, or 39% of the largest."}, "cohesion": {"method": "The cell is parted between its two materials by 13 Å of vacuum, with a dipole correction, and relaxed. The change in the work of separation is the guest's energy on the faces less that in its lowest form at the interface (Rice and Wang's measure), so a positive one strengthens it and a negative one embrittles it. This is ideal brittle parting, with no plasticity, and it matters only as far as the guest gathers there. r²SCAN relaxed 3 of the potential's forms on the faces. The two materials stay joined at the cell's second interface.", "lab_check": "This sort missed its lab check, of the sign of a guest's effect on adhesion. With the guest in the lowest form that counted on either face, r²SCAN (in some cases r²SCAN+rVV10) had the right sign in 12 of 13 cases where it lowers a measured adhesion, and in 6 of 11 where it raises one (3 of 11 before we found values on oxides' faces unsound, and stopped counting them). With the guest kept on the wire's face those were 9 of 13 and 9 of 11. Most of the measurements are loose, and a bare face can be far more reactive than a real one.", "with_the_guest_on_the_face_of_the_wire": {"form": "added, 0.9 Å beyond the outermost plane of the face of CuAl2", "r²SCAN": {"guest_to_neighbours_A": {"Cu": [2.1], "Al": [2.15, 2.15, 2.15, 2.15]}, "largest_move_of_the_host_A": 0.41, "guest_Bader_charge_e": -2.57, "change_in_work_function_eV": 0.35, "segregation_energy_eV": -0.03}, "change_in_work_of_separation_eV_per_guest": {"r²SCAN": 0.35, "PBEsol": 0.33, "RPBE": 0.22}, "at_this_coverage": {"r²SCAN": {"J_m2": 0.08, "percent_of_the_clean_work": 4.6}}, "agreement": "The methods agree on the sign. In r²SCAN, PBEsol and RPBE it raises the work of separation of the interface. They span 0.13 eV, or 37% of the largest."}, "with_the_guest_on_the_face_of_the_other_material": {"form": "added, 1.2 Å beyond the outermost plane of the face of TiN", "r²SCAN": {"guest_to_neighbours_A": {"N": [1.37]}, "largest_move_of_the_host_A": 0.14, "guest_Bader_charge_e": 0.41, "change_in_work_function_eV": 1.16, "segregation_energy_eV": 0.47}, "change_in_work_of_separation_eV_per_guest": {"r²SCAN": 0.85, "PBEsol": 0.94, "RPBE": 0.78}, "at_this_coverage": {"r²SCAN": {"J_m2": 0.19, "percent_of_the_clean_work": 11.3}}, "agreement": "The methods agree on the sign. In r²SCAN, PBEsol and RPBE it raises the work of this parting, which isn't the easiest. They span 0.16 eV, or 17% of the largest."}}, "structure": {"about": "The lowest form at the interface, relaxed in r²SCAN, in Å, from the guest outwards. The interface is normal to z.", "cell": [[6.001, 6.001, 0.0], [-6.001, 6.001, 0.0], [0.0, 0.0, 23.593]], "atoms": "B 0.00 0.00 0.00; Al 1.54 -1.53 0.68; Al -1.54 1.54 0.68; Al -0.97 -0.95 -1.86; Al 0.95 0.97 -1.86; Al -1.64 -1.62 0.68; Al 1.63 1.64 0.68; Ti 0.00 0.01 2.70; Cu 0.00 -3.05 -0.51; Cu 3.06 0.01 -0.51; Cu -0.01 3.07 -0.51; Cu -3.08 0.02 -0.51; N -1.50 -1.49 2.62; N 1.49 -1.49 2.64; N 1.49 1.51 2.62; N -1.50 1.50 2.64; Al 2.08 -2.07 -1.96; Al -2.09 2.09 -1.95; Ti 0.00 -2.99 2.78; Ti 3.00 0.01 2.78; Ti -3.01 0.01 2.78; Ti 0.00 3.01 2.78; Cu -0.01 -2.96 -3.00; Cu 2.97 0.02 -2.99; Cu -2.98 0.01 -3.00; Cu 0.00 2.99 -2.99; Al 0.95 -0.94 -4.24; Al -0.95 0.96 -4.23; Al 1.53 -4.45 0.72; Al 4.46 -1.53 0.72; N 0.00 0.01 4.79; Al -1.46 -4.54 0.72; Al -2.07 -3.92 -1.90; Al -3.94 -2.05 -1.89; Al -4.57 -1.43 0.72; Ti 3.00 -2.99 2.78; Ti -3.01 -2.99 2.78; Al -2.05 -2.03 -4.25; Al 2.04 2.06 -4.24; Ti -1.50 -1.49 4.78; Ti 1.49 1.51 4.78; Ti 1.50 -1.49 4.79; Ti -1.50 1.51 4.79; N 1.49 -4.49 2.68; N 4.50 -1.49 2.68; N -1.50 -4.49 2.68; N -4.51 -1.49 2.68; Al 0.93 -5.05 -1.93; Al 5.06 -0.93 -1.93; N 0.00 -2.99 4.83; N 3.00 0.01 4.83; N -3.00 0.01 4.82; N 0.00 3.01 4.82; Al 2.04 -3.95 -4.23; Al 3.96 -2.02 -4.23; Cu 0.00 -2.98 -5.42; Cu 2.99 0.01 -5.42; Cu -3.00 0.01 -5.42; Cu 0.00 3.01 -5.42; N 3.00 -2.99 4.83; N -3.00 -2.99 4.83; Ti -0.01 -5.99 2.78; Al -0.97 -5.03 -4.22; Al -5.04 -0.95 -4.22; Ti 1.50 -4.49 4.80; Ti 4.50 -1.49 4.80; Ti -1.50 -4.49 4.80; Ti -4.51 -1.49 4.80; Al -0.96 -0.94 -6.65; Al 0.95 0.97 -6.65; Ti 0.00 0.01 6.92; Al 2.03 -2.02 -6.65; Al -2.03 2.04 -6.65; N -1.50 -1.49 6.96; N 1.50 -1.49 6.96; N 1.50 1.51 6.96; N -1.50 1.51 6.96; Ti 0.00 -2.98 6.93; Ti 2.99 0.01 6.93; Ti -2.99 0.01 6.93; Ti 0.00 3.00 6.93; N 0.00 -5.99 4.83; Al -2.04 -3.96 -6.65; Al -3.97 -2.02 -6.64; Ti 3.00 -2.99 6.93; Ti -3.00 -2.99 6.93; Cu 0.00 -2.99 -7.83; Cu 3.00 0.01 -7.83; Cu -3.00 0.01 -7.83; Al 0.96 -5.03 -6.64; Al 5.04 -0.95 -6.64; Cu 0.00 3.02 -7.83; N -1.50 -4.49 6.96; N 1.50 -4.49 6.96; N 4.50 -1.49 6.97; N -4.50 -1.49 6.97; N 0.00 0.01 9.00; Al 0.95 -0.94 -9.05; Al -0.96 0.97 -9.05; Ti 0.00 -5.99 6.93; Ti -1.49 -1.48 9.04; Ti 1.49 1.50 9.04; Ti 1.51 -1.50 9.04; Ti -1.51 1.52 9.04; Al -2.04 -2.03 -9.05; Al 2.04 2.05 -9.05; N 0.00 -2.99 9.03; N -3.00 0.01 9.03; N 3.00 0.01 9.03; N 0.00 3.01 9.03; N -3.00 -2.99 9.00; N 3.00 -2.99 9.00; Al 3.96 -2.03 -9.05; Al 2.04 -3.95 -9.05; Ti -1.51 -4.48 9.04; Ti -4.49 -1.50 9.04; Ti 1.49 -4.50 9.04; Ti 4.51 -1.48 9.04; Al -0.96 -5.03 -9.05; Al -5.05 -0.94 -9.05; Cu 0.00 -2.99 -10.24; Cu 3.00 0.01 -10.24; Cu -3.00 0.01 -10.24; Cu 0.00 3.02 -10.24; N 0.00 -5.99 9.00; Cu 0.00 -2.99 10.94; Cu -3.00 0.01 10.94; Cu 3.00 0.01 10.94; Cu 0.00 3.01 10.94; Al -0.99 -0.98 -11.45; Al 1.00 1.01 -11.45; Al 2.01 -1.99 -11.45; Al -2.00 2.02 -11.45; Al -2.00 -3.98 -11.45; Al -4.00 -1.99 -11.45; Al 1.00 -4.99 -11.45; Al 5.01 -0.98 -11.45"}, "run_times": ["relaxations with the learned potential PET-MAD, which propose the guest's sites, 4 runs (96 to 136 atoms): 145 to 194 s each on 16 vCPUs (AMD EPYC, Intel Xeon).", "r²SCAN relaxation, 24 runs (96 to 137 atoms): 91 to 1,336 s each on 8 vCPUs (AMD EPYC, Intel Xeon).", "r²SCAN single point, with a search for lower electronic states, in the DFT code, 3 runs (96 to 97 atoms): 354 to 2,136 s each on 8 vCPUs (AMD EPYC, Intel Xeon).", "PBEsol stresses of the perfect crystal, for its lattice, in the DFT code (6 atoms): 51 s on 16 vCPUs (AMD EPYC).", "PBEsol single point, with a search for lower electronic states, in the DFT code, 2 runs (96 to 97 atoms): 186 to 235 s each on 8 vCPUs (AMD EPYC, Intel Xeon).", "RPBE stresses of the perfect crystal, for its lattice, in the DFT code (6 atoms): 49 s on 16 vCPUs (AMD EPYC).", "RPBE single point, with a search for lower electronic states, in the DFT code, 2 runs (96 to 97 atoms): 235 to 252 s each on 8 vCPUs (AMD EPYC).", "r²SCAN single point, with a search for lower electronic states, in the DFT code, 9 runs (136 to 137 atoms): 416 to 955 s each on 16 vCPUs (AMD EPYC, Intel Xeon, Intel Xeon Platinum 8488C).", "PBEsol single point, with a search for lower electronic states, in the DFT code, 2 runs (136 to 137 atoms): 357 to 371 s each on 16 vCPUs (AMD EPYC).", "RPBE single point, with a search for lower electronic states, in the DFT code, 2 runs (136 to 137 atoms): 290 to 401 s each on 16 vCPUs (AMD EPYC, Intel Xeon).", "r²SCAN single point, with a search for lower electronic states, in the DFT code (136 atoms): 48 s on one H200.", "PBEsol single point, with a search for lower electronic states, in the DFT code, 3 runs (137 atoms): 31 to 34 s each on one H100.", "PBEsol single point, with a search for lower electronic states, in the DFT code (136 atoms): 27 s on one H200.", "RPBE single point, with a search for lower electronic states, in the DFT code, 3 runs (137 atoms): 25 to 26 s each on one H100.", "RPBE single point, with a search for lower electronic states, in the DFT code (136 atoms): 24 s on one H200."]}